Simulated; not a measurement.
{"formula": "Ba2NiIrIn4", "space_group": "Amm2", "property": "Mössbauer parameters", "of": {"nucleus": "193Ir"}, "method": {"name": "r²SCAN", "program": "dft", "known_error": "These runs use's own PAW data, which differ from the ground state's."}, "notes": ["Spin–orbit coupling is left out, which can move the gradients at and beside Ir and In. In our tests it moved some heavy elements' by next to nothing, and Bi's in Bi₂Se₃ by over half."], "values": {"sites": {"Ir": {"isomer_shift_mm_per_s": 0.12, "quadrupole_splitting_mm_per_s": 3.18, "Vzz_1e21_V_per_m2": 20.6, "asymmetry": 0.03, "Vzz_axis": "along c"}}}, "structure": {"cell": {"a": 7.938, "b": 4.471, "c": 11.756}, "sites": [["Ba", "2a", 0, 0, 0], ["Ba", "2b", 0.5, 0, 0.0937], ["Ni", "2a", 0, 0, 0.2659], ["Ir", "2b", 0.5, 0, 0.826], ["In", "4c", 0.1887, 0, 0.7152], ["In", "4c", 0.3019, 0, 0.3734]], "relaxed_in": "r²SCAN", "starting_structure": "a calculated one from the Open Quantum Materials Database"}, "ground_state": {"method": "r²SCAN", "program": "dft", "energy_above_hull_meV_per_atom": 52, "magnetic_order": "none"}, "notes_on_the_results": {"notes": ["The parameters are for atoms at rest. Velocities are for the γ ray of 73 keV. The splitting has the sign of eQVzz, for the ground level's tabulated quadrupole moment Q of +751 mb (Stone, IAEA, INDC(NDS)-0833, 2021).", "By Löwdin's projections in the DFT code, Ir's d orbitals hold 8.27 electrons, and dxy + dx²−y² − (dxz + dyz)/2 − dz² is −0.13, with z along the axis of Vzz. These counts move charge from anions to cations, so they compare only between sites with like neighbours, and to about 0.03 electron. A positive imbalance makes Vzz more positive, but uneven p orbitals, which aren't counted, often outweigh it.", "The isomer shift is against Ir metal, from the density at the nucleus by a straight line that is fitted to the measured shifts of 7 sites. So few sites make the known error itself unsure, and five of them are complex ions, which we calculated in salts of our own choice."]}, "run_times": {"this_property": ["r²SCAN single point with electric field gradients (8 atoms, 1,944 k-points): 2.0 min on 4 vCPUs (Intel Xeon).", "r²SCAN single point with electric field gradients on a coarser k-mesh as a check (8 atoms, 864 k-points): 1.9 min on 4 vCPUs (Intel Xeon).", "r²SCAN single point (8 atoms, 540 k-points): 92 s on 4 vCPUs (Intel Xeon).", "Together these used 22 vCPU-minutes."]}}